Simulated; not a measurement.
{"formula": "Mg2ZnWN4", "space_group": "I-42m", "property": "band gap", "method": {"name": "HSE06, without phonons or spin–orbit coupling, but for the values that name the coupling", "program": "dft", "known_error": "In our tests on 150 semiconductors to which it gave 1 to 4 eV, HSE06 missed the measured gap by 0.3 eV on average, and was up to about 1 eV too narrow in ionic ones."}, "notes": ["HSE06's band edges were sought on its k-mesh, at points where the ground state's bands lie at or near their edges, and where its own levels pointed to a narrower gap. So a place that symmetry doesn't fix is usually taken from those bands, and is only rough.", "The change that spin–orbit coupling makes to the gap is from HSE06 made self-consistent with it.", "Coordinates of k are in the reciprocal axes of the conventional cell."], "values": {"band_gap_eV": 3.21, "gap_type": "indirect", "valence_top_at": "near k = (0.44, 0, 0)", "conduction_bottom_at": "zone-boundary point k = (0, 0, 1)", "least_direct_gap_eV": 3.72, "least_direct_gap_at": "zone-boundary point k = (0, 0, 1)", "band_gap_with_spin_orbit_eV": 3.21, "least_direct_gap_with_spin_orbit_eV": 3.62}, "structure": {"cell": {"a": 4.647, "c": 9.357}, "sites": [["Mg", "4d", 0, 0.5, 0.25], ["Zn", "2a", 0, 0, 0], ["W", "2b", 0, 0, 0.5], ["N", "8i", 0.2319, 0.2319, 0.3842]], "relaxed_in": "r²SCAN", "starting_structure": "a calculated one from the Alexandria database"}, "ground_state": {"method": "r²SCAN", "program": "dft", "energy_above_hull_meV_per_atom": 32, "band_gap_eV": 2.41, "band_gap_with_spin_orbit_eV": 2.4, "magnetic_order": "none"}, "run_times": {"this_property": ["HSE06 single point with band energies, 2 runs (8 atoms): 9 s (32 k-points, bands at 1 k-point) and 18 s (5×5×5 k-mesh, bands at 5 k-points) on 16 vCPUs (AMD EPYC).", "HSE06+SOC single point with band energies (8 atoms, 32 k-points, bands at 1 k-point): 41 s on 16 vCPUs (AMD EPYC).", "Together these used 18 vCPU-minutes."]}}